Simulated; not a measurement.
{"formula": "YPS4", "space_group": "I4_1/acd", "property": "point defect", "of": {"defect": "As on S's site", "site": ["S", "32g", 0.0882, 0.1133, 0.0034]}, "method": {"name": "DD-RSH-CAM supercell at one k-point, with the atoms held where r²SCAN left them after a search in PBEsol, and corrected for its size", "program": "VASP 6.6.1, with our DFT code for the band gap and the permittivities, and pydefect 0.10.1 for the correction", "known_error": "Four deep acceptors' levels were 0.4 to 1.2 eV deeper than measured."}, "notes": ["Only the nearest neighbours are listed, so longer bonds may be left out.", "The remaining notes are on the crystal's structure and ground state.", "The gap in r²SCAN is typically 20 to 30% too narrow, by our tests."], "caution": "Some of these results are doubtful; see the notes after them.", "structure": {"origin_choice": 2, "cell": {"a": 10.74, "c": 19.095}, "sites": [["Y", "8a", 0, 0.25, 0.375], ["Y", "8b", 0, 0.25, 0.125], ["P", "16e", 0.0377, 0, 0.25], ["S", "32g", 0.0661, 0.0043, 0.8391], ["S", "32g", 0.0882, 0.1133, 0.0034]], "relaxed_in": "r²SCAN", "starting_structure": "a measured one from the Crystallography Open Database"}, "values": {"host_band_gap_eV": 3.75, "stable_charges": [3, 1, -1], "transition_levels": [{"charges": "+3/+1", "above_valence_band_eV": 0.5, "below_conduction_band_eV": 3.25}, {"charges": "+1/-1", "above_valence_band_eV": 2.02, "below_conduction_band_eV": 1.73}]}, "ground_state": {"method": "r²SCAN", "program": "our DFT code", "energy_above_hull_meV_per_atom": 0, "magnetic_order": "none"}, "notes_on_the_results": {"notes": ["Charges from +3 to −1 were calculated, in a supercell of 48 atoms whose images lie 10.7 Å apart. There, at one mean-value k-point, away from Γ, VASP relaxed 17 defect structures with PBEsol, and then, with r²SCAN, the best at each charge that the defect held. A relaxation stops, often at its first step in the second functional, once it is predicted to gain under 4 meV more in the first or 8 meV in the second, and that gain is counted. One that runs out of steps may have up to 50 meV left. The size correction (after Kumagai and Oba) uses a static permittivity of 10.3 to 11.8 by axis. Of two sites it is on the one that is lowest at a charge of −1, by 0.12 eV in PBEsol. Its other charges were started only there, and on another site its levels may differ.", "VASP then ran DD-RSH-CAM on five of the defect's structures and on the perfect cell, with the atoms held. Those are the states that were stable in r²SCAN or might become so, and the hybrid hasn't tested any other charge. The valence-band top is the perfect cell's highest level, moved by r²SCAN's step from its k-point to the true top, and the gap of 3.7 eV is DD-RSH-CAM's by our DFT code. DD-RSH-CAM's share of exact exchange falls from 100% at short range to 18% at long range, which is the inverse of the crystal's electronic permittivity, and is half way between at 0.4 Å.", "As the Fermi level rises through the gap, the defect's charge goes from +3 to +1, then −1. (+3/+1) lies 0.50 eV above the valence-band top and 3.25 eV below the conduction-band bottom. It takes more than one electron at once (negative U), and there the charge +2 lies 0.15 eV higher. (+1/−1) lies 2.02 eV above the valence-band top and 1.73 eV below the conduction-band bottom. It takes more than one electron at once (negative U), and there the charge 0 lies 0.17 eV higher.", "Counting from the valence-band top, the study from r²SCAN's energies, in HSE06's gap of 3.2 eV, has (+3/+1) at 0.29 eV; (+1/−1) at 1.66 eV. That puts (+3/+1) 2.91 eV and (+1/−1) 1.55 eV below HSE06's conduction-band bottom.", "At a charge of −1, it has 1 P at 2.19 Å and 2 Y at 2.89 to 2.96 Å, where S had 1 P at 2.04 Å and 2 Y at 2.91 to 3.01 Å. At a charge of +1, it has 1 P at 2.36 Å, 1 S at 2.39 Å and 2 Y at 2.97 Å, where S had 1 P at 2.04 Å and 2 Y at 2.91 to 3.01 Å, and lies 0.6 Å off the site. At a charge of +3, it has 2 S at 2.33 to 2.39 Å and 1 P at 2.57 Å, where S had 1 P at 2.04 Å and 1 Y at 2.91 Å (of which 1 Y is now 4.28 Å away), and lies 1.4 Å off the site, and one S atom has moved 1.0 Å towards the defect's site.", "In the study in r²SCAN, the last hole at a charge of +3 is bound hardly more deeply, if at all, than one that traps itself in the perfect crystal, which gains 0.20 eV with its self-interaction avoided. So it may belong or pass to the host, and that charge may not be stable.", "The remaining notes are on the crystal's structure and ground state.", "Only estimates put some other structures of this formula higher, so one may still be lower. They rest on stored DFT results in our DFT code's r²SCAN+rVV10, shifted by a fit to the scale of our DFT code's r²SCAN. Only the shift depends on structures that a learned potential relaxed."]}, "run_times": {"this_property": ["Our DFT code, r²SCAN DFPT permittivity and Born charges with their ground state (48 atoms, 16 k-points, further k-points of its own for the field's response): 47 s on 16 vCPUs (AMD EPYC).", "Our DFT code, RPA@r²SCAN dielectric matrix at one q-point with its ground state (48 atoms, 1 k-point, 4,594 empty bands, 100 eV screening cutoff): 8.4 min on 16 vCPUs (Intel Xeon).", "Our DFT code, DD-RSH-CAM single point (48 atoms, 2×2×2 k-mesh): 3.0 min on 32 vCPUs (Intel Xeon).", "Our DFT code, DD-RSH-CAM's screened stand-in single point with band energies (48 atoms, 2×2×2 k-mesh, bands at 2 k-points): 4.5 min on 32 vCPUs (Intel Xeon).", "Our DFT code, r²SCAN single point (48 atoms, 16 k-points): 24 s on 4 vCPUs (Intel Xeon).", "Our DFT code, HSE06 single point with band energies (48 atoms, 2×2×2 k-mesh, bands at 2 k-points): 3.5 min on 32 vCPUs (Intel Xeon).", "Our DFT code, r²SCAN single point with band energies (48 atoms, 16 k-points, bands at 4 k-points): 15 s on 16 vCPUs (Intel Xeon).", "Our DFT code, r²SCAN DFPT Γ-point phonons, permittivity and Born charges with their ground state (48 atoms, 16 k-points, further k-points of its own for the field's response): 2.5 min on 16 vCPUs (AMD EPYC).", "pydefect, finite-size charge corrections, 22 runs: 2 to 3 s each on 4 vCPUs (AMD EPYC), summing to 53 s.", "Its runs, timed or not, include those on the perfect crystal, and the semilocal search for the defect's structures."]}}